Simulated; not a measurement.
{"formula": "NaPbAuS2", "space_group": "P2/c", "property": "band gap", "method": {"name": "HSE06, without phonons or spin–orbit coupling, but for the values that name the coupling", "program": "dft", "known_error": "In our tests on 56 compounds of Tl, Pb or Bi, HSE06 without spin–orbit coupling missed the measured gap by 0.5 eV on average, and was usually too wide."}, "notes": ["The change that spin–orbit coupling makes to the gap is from HSE06 made self-consistent with it.", "In our tests on 16 gaps under 4 eV, HSE06 with the coupling was 0.2 eV narrower than measured on average, and it can be 1 eV narrower in an ionic crystal.", "Coordinates of k are in the reciprocal axes of the conventional cell."], "values": {"band_gap_eV": 1.41, "gap_type": "indirect", "valence_top_at": "zone-boundary point k = (0, 0.5, 0)", "conduction_bottom_at": "Γ", "least_direct_gap_eV": 2.42, "least_direct_gap_at": "Γ", "band_gap_with_spin_orbit_eV": 1.19, "least_direct_gap_with_spin_orbit_eV": 2.18}, "structure": {"cell": {"a": 6.952, "b": 4.768, "c": 7.522, "beta": 101.72}, "sites": [["Na", "2e", 0, 0.4901, 0.25], ["Pb", "2f", 0.5, 0.8426, 0.25], ["Au", "2a", 0, 0, 0], ["S", "4g", 0.2785, 0.2741, 0.0484]], "relaxed_in": "r²SCAN+rVV10", "starting_structure": "a calculated one from the Alexandria database"}, "ground_state": {"method": "r²SCAN+rVV10", "program": "dft", "energy_above_hull_meV_per_atom": 38, "band_gap_eV": 1.01, "band_gap_with_spin_orbit_eV": 0.79, "magnetic_order": "none"}, "run_times": {"this_property": ["HSE06 single point with band energies, 2 runs (10 atoms): 10 s (18 k-points, bands at 1 k-point) and 30 s (64 k-points, bands at 2 k-points) on 16 vCPUs (Intel Xeon).", "HSE06+SOC single point with band energies (10 atoms, 18 k-points, bands at 1 k-point): 82 s on 16 vCPUs (Intel Xeon).", "Together these used 33 vCPU-minutes."]}}